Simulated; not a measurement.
{"formula": "Mg14ZnSn", "space_group": "Amm2", "property": "plasma frequency and Fermi velocity", "method": {"name": "r²SCAN", "program": "The DFT code and BoltzTraP2 26.3.1", "known_error": "In our tests on 28 metals, its plasma frequencies missed the measured ones by 13% in the median and were mostly too high, most of all in the magnets Fe and FeSn, at 1.7 and 2.6 times the measured."}, "notes": ["BoltzTraP2 interpolated the bands from 5211 irreducible k-points. The sums over the Fermi surface are at 300 K, without spin–orbit coupling. The plasma frequency is Drude's, unscreened. All electrons are taken to have one mean free path λ, which isn't calculated. Correlations that make electrons heavier are left out."], "caution": "The crystal's structure or ground state is in some doubt; see the notes after the results.", "values": {"plasma_frequency_eV": 5.48, "rms_fermi_velocity_1e5_m_per_s": 8.27, "resistivity_times_mean_free_path_1e-16_ohm_m2": 14.2, "lowest_plasma_frequency_eV": 5.28, "highest_plasma_frequency_eV": 5.63, "resistivity_times_mean_free_path_along_best_axis_1e-16_ohm_m2": 14.0, "resistivity_times_mean_free_path_along_worst_axis_1e-16_ohm_m2": 14.7}, "structure": {"cell": {"a": 10.166, "b": 6.378, "c": 10.849}, "sites": [["Mg", "2a", 0, 0, 0], ["Mg", "2a", 0, 0, 0.4992], ["Mg", "4c", 0.2484, 0, 0.6698], ["Mg", "4c", 0.2539, 0, 0.168], ["Mg", "4d", 0, 0.2491, 0.2515], ["Mg", "4e", 0.5, 0.2497, 0.7483], ["Mg", "8f", 0.2581, 0.2448, 0.9203], ["Zn", "2b", 0.5, 0, 0.0061], ["Sn", "2b", 0.5, 0, 0.5015]], "relaxed_in": "r²SCAN", "starting_structure": "a calculated one from the Alexandria database"}, "ground_state": {"method": "r²SCAN", "program": "dft", "energy_above_hull_meV_per_atom": 55, "magnetic_order": "none"}, "notes_on_the_results": {"notes": ["The plasma frequency is 5.63 eV along b, 5.52 along c and 5.28 along a, with a root mean square of 5.48. On their own k-mesh, these sums have 0.37 states per eV and atom at the Fermi level.", "The resistivity times λ is 14.0 × 10⁻¹⁶ Ω m² along b, 14.0 along c and 14.7 along a, with a harmonic mean of 14.2.", "The remaining notes are on the crystal's structure and ground state.", "Another structure of this formula, one from the Materials Project in space group P-6m2, lies 8 meV per atom below the crystal."]}, "run_times": {"this_property": ["r²SCAN single point with band energies, 13 runs (16 atoms, 144 k-points): from 24 s (bands at 52 k-points) to 5.5 min (bands at 1,737 k-points) on 16 vCPUs, summing to 21 min.", "BoltzTraP2, band interpolation and Boltzmann transport, 5 runs (16 atoms, 10 bands): from 6 s (52 irreducible k-points) to 26 s (1,799 irreducible k-points) on 4 vCPUs (Intel Xeon), summing to 62 s.", "BoltzTraP2, band interpolation and Boltzmann transport (16 atoms, 10 bands, 5,211 irreducible k-points): 87 s on 32 vCPUs (Intel Xeon).", "Together these used 6.4 vCPU-hours."]}}